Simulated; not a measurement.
{"formula": "YNiSi3", "space_group": "Cmmm", "property": "Seebeck coefficient against doping and temperature", "of": {"carriers": "electrons"}, "method": {"name": "Boltzmann equation at a constant relaxation time, on HSE06's bands with spin–orbit coupling, as our own script fitted them to its levels and r²SCAN's", "program": "The DFT code and BoltzTraP2 26.3.1", "known_error": "In our tests on five undoped semimetals at 300 K, it had the wrong sign in two, and missed the measured coefficients by 8 to 79 μV/K, while it gave another, Fe₂VAl, a false gap of about 1 eV. In later tests with the DFT code on ScAs and WSi₂, whose bands overlap by over 1 eV, it had the right signs, and missed their small coefficients by up to 7 μV/K. Our only test on a doped crystal whose bands overlap by over 0.1 eV in r²SCAN was Cu₃SbSe₄, which is really a semiconductor, and there it missed measured coefficients by up to 370 μV/K."}, "notes": ["Each mass is that of one parabolic band with as many electrons and the same conductivity or Seebeck coefficient. Those are of the electrons alone, and count the undoped crystal's own among them. The Seebeck mass is null where no such band was found.", "The values without an axis are for grains of all orientations side by side.", "While one sign of carrier conducts, the coefficient depends on how the relaxation time changes with energy, and not on its length. The second set of values has scattering in proportion to the density of states, which in doped crystals missed measurements by more, nearly always falling short, and sometimes had the wrong sign. Among undoped semimetals it had the measured sign in CoSi, NbP, NbAs, TaAs and ScAs, but on r²SCAN's bands not in Fe₂VAl.", "Doping only moves the Fermi level in the static crystal's bands, which is crude at 10²¹ per cm³. Phonon drag and polarons are left out, and whether the crystal can be so doped or so heated isn't calculated."], "caution": "Some of these results are doubtful; see the notes after them.", "values": {"seebeck_coefficient_microvolt_per_K": null}, "structure": {"cell": {"a": 3.925, "b": 20.932, "c": 3.955}, "sites": [["Y", "4i", 0, 0.1687, 0], ["Ni", "4j", 0, 0.3902, 0.5], ["Si", "4i", 0, 0.4438, 0], ["Si", "4j", 0, 0.0562, 0.5], ["Si", "4j", 0, 0.2824, 0.5]], "relaxed_in": "r²SCAN", "starting_structure": "a calculated one from the Materials Project"}, "ground_state": {"method": "r²SCAN", "program": "dft", "energy_above_hull_meV_per_atom": 0, "magnetic_order": "none"}, "notes_on_the_results": {"notes": ["The interpolation misses further points by about 19 meV, which is more than our check allows. So the figures are only a guide, and aren't counted as this crystal's values.", "The bands are r²SCAN's, corrected by a fit to HSE06's own levels at 70 k-points. Near the edges the fit misses a point that is left out of it by about 10 meV, on average.", "The bands have an overlap of 3.01 eV, against an overlap of 2.32 eV in r²SCAN with spin–orbit coupling. A narrow gap or an overlap can change much with the method, and these results with it.", "Within 0.3 eV of their bottom, the conduction bands have minima at the zone-boundary point k = (0.5, 0.5, 0.5) (one valley). Here k is in the reciprocal axes of the conventional cell. Valleys with a barrier of under 15 meV between them count as one.", "BoltzTraP2 interpolated the bands from 837 k-points that symmetry leaves distinct, and misses further points in and around the overlap by about 19 meV.", "If the real crystal has a gap, even HSE06 may leave it too narrow or closed, since the structure was relaxed without one, which can move the bonds that set it.", "The undoped crystal's own electrons and holes change the coefficient by 10 μV/K or more up to 10²¹ per cm³ at 300 K, up to 10²¹ at 600 K and up to 10²¹ at 900 K, and the second set's often at heavier doping and lower temperature too. Those values, of which some even have their sign reversed, hang on the overlap, and on giving electrons and holes the same relaxation time.", "The undoped values hang on the overlap, and the coefficient above all on the assumption that electrons and holes have the same relaxation time. At 600 and 900 K the two sets disagree even in its sign, so the bands alone don't settle it.", "No doping that was calculated gives the coefficient the carriers' own sign, so they have no power factor."]}, "run_times": {"this_property": ["r²SCAN+SOC single point with band energies, 10 runs (10 atoms, 432 k-points): from 17 s (bands at 12 k-points) to 42 s (bands at 132 k-points) on 16 vCPUs (AMD EPYC), summing to 4.7 min.", "Gaussian-process model of a hybrid's correction to the bands, 4 runs: 1 to 2 s each on 4 vCPUs (AMD EPYC), summing to 6 s.", "HSE06+SOC single point with band energies, 3 runs (10 atoms, 30 k-points, light settings): from 7.0 min (bands at 18 k-points) to 9.2 min (bands at 22 k-points) on 16 vCPUs (AMD EPYC), summing to 24 min.", "BoltzTraP2, band interpolation and Boltzmann transport (10 atoms, 20 bands, 837 irreducible k-points): 33 s on 4 vCPUs (AMD EPYC).", "BoltzTraP2, band interpolation and search for valleys (10 atoms, 20 bands, 837 irreducible k-points): 23 s on 4 vCPUs (AMD EPYC).", "Together these used 7.7 vCPU-hours."]}}